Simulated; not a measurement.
{"formula": "La2BiH3", "space_group": "C2/m", "property": "effective masses", "method": {"name": "r²SCAN without spin–orbit coupling or phonons, as the bare bands' conductivity masses, averaged over each edge's carriers at 300 K", "program": "The DFT code and BoltzTraP2 26.3.1", "known_error": "Without spin–orbit coupling, masses in compounds of Tl, Pb, Bi, Po or At can be far off, and in our tests on two lead chalcogenides were about four times the measured ones or more."}, "notes": ["A carrier's mass is the harmonic mean over directions.", "The distance to the next band is the least at one k-point, among the states within 0.1 eV of the edge.", "Spin–orbit coupling on its heavy atoms can change the masses markedly.", "Coordinates of k are in the reciprocal axes of the conventional cell.", "The remaining notes are on the crystal's structure and ground state.", "The ground state's two gaps alone don't show whether spin–orbit coupling has inverted the bands.", "Without spin–orbit coupling, the gap in r²SCAN of a compound of Pb, Bi or Po can be far wider than the real one, as it is in PbTe and Bi₂Te₃.", "With spin–orbit coupling a gap in r²SCAN is usually too narrow, unless the bands are inverted, so it needn't be nearer the real one than the gap without."], "structure": {"cell": {"a": 16.049, "b": 4.196, "c": 7.603, "beta": 114.85}, "sites": [["La", "4i", 0.0275, 0, 0.2656], ["La", "4i", 0.298, 0, 0.3173], ["Bi", "4i", 0.3666, 0, 0.9511], ["H", "4i", 0.0946, 0, 0.6198], ["H", "4i", 0.1921, 0, 0.4752], ["H", "4i", 0.4382, 0, 0.5873]], "relaxed_in": "r²SCAN", "starting_structure": "a calculated one from the Alexandria database"}, "values": {"electron_mass_mₑ": 0.59, "electron_masses_by_direction_mₑ": {"at 10° from c": 0.37, "across that direction": 0.85}, "electron_density_of_states_mass_mₑ": 1.0, "effective_density_of_conduction_states_at_300_K_per_cm3": 2.7e+19, "conduction_bottom_at": "near k = (1, 0.24, 0)", "distance_to_the_next_conduction_band_eV": 0.48, "hole_mass_mₑ": 0.58, "hole_masses_by_direction_mₑ": {"at 11° from a": 0.41, "at 11° from the normal to the ab plane": 0.69, "along b": 0.8}, "hole_density_of_states_mass_mₑ": 0.92, "effective_density_of_valence_states_at_300_K_per_cm3": 2.2e+19, "valence_top_at": "near k = (0, 0.08, 0)", "distance_to_the_next_valence_band_eV": 0.02}, "ground_state": {"method": "r²SCAN", "program": "dft", "energy_above_hull_meV_per_atom": 11, "magnetic_order": "none"}, "run_times": {"this_property": ["r²SCAN single point with band energies, 5 runs (12 atoms, 108 k-points): from 11 s (bands at 256 k-points) to 21 s (bands at 320 k-points) on 16 vCPUs (Intel Xeon), summing to 72 s.", "r²SCAN single point with band energies (12 atoms, 108 k-points, bands at 2 k-points): 16 s on 4 vCPUs (Intel Xeon).", "BoltzTraP2, band interpolation and Boltzmann transport (12 atoms, 5 bands, 566 irreducible k-points): 4 s on 4 vCPUs (AMD EPYC).", "Together these used 21 vCPU-minutes."]}}